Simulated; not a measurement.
{"defect": "a vacancy of O", "passivant": "F", "place": "1.6 Å into the amorphous HfO₂ from interface 2, monolayer MoS₂ over amorphous HfO₂", "stack": "amorphous HfO₂ on monolayer MoS₂", "series": ["the passivants of one O vacancy (at O149, a vacancy of O) in a stack of amorphous HfO₂ on monolayer MoS₂, by the passivant"], "model": "The clean cell has 198 atoms and is 12.7 × 11.0 Å in the plane. It repeats 6 Å of monolayer MoS₂ and 13 Å of amorphous HfO₂, with no vacuum. The periodic stack alternates unstrained monolayer MoS₂ with amorphous HfO₂, whose outermost O atoms are 11 Å apart, across van der Waals gaps. One S atom has a weak bond of 2.9 Å to an exposed Hf. The oxide's faces have 2.9 hydroxyl groups per nm². The oxide was melted and quenched alone, between flat walls, on the learned potential NEP89, and then annealed on the learned potential PET-MAD, while a restraint kept the film from polarising along the normal. This one was chosen from 8 that r²SCAN+rVV10 relaxed, by their energies, gaps, built-in fields and odd coordinations. r²SCAN+rVV10 aged it by keeping whichever of 252 local disturbances lowered it without ordering the glass further, and relaxed its atoms and its period. It is one model of many possible local structures.", "method": "Plane-wave PAW DFT in our DFT code, with waves that fade out about a cutoff of 510 eV and end at 561, the one k-point (¼, ¼, ¼) and 0.01 eV of Gaussian smearing. The meta-GGA r²SCAN and the screened hybrid HSE06 each relaxed all the atoms, at a fixed lattice. In this stack r²SCAN has rVV10 and HSE06 has D3(BJ), and the others have no dispersion. In the model that corrects for periodic images, the sheet has its bulk crystal's permittivities over one layer's spacing, and a further 0.6 Å of vacuum, with smoothed edges, parts it from the insulator on each side. That width was fitted to the far atoms' potentials in 58 charged states of such stacks with glasses, and in five with h-BN. The learned potential PET-MAD, which knows no charge, relaxed 34 starts of the bare defect and 44 with the passivant, and proposed their forms. Rough neutral single points, and then the relaxed states' orbitals, suggested which charges could be stable with the Fermi level between about -0.9 and 3.7 eV on HSE06's scale below. No charge past ±4 was tried, nor past ±2 in a cell that differs from the clean one only by an O atom or an added H. r²SCAN relaxed the likeliest forms, and any that were built by rule, with the charge +2, +1 or 0 when bare and +1 or 0 with the passivant. In each charge that the bare defect or the passivated one held, it also relaxed any new form among the lowest two that another learned potential found from those forms and 32 or more distortions. For the bare and the passivated defect that search had two rounds, whose starts and forms are counted together, repeats included. The second had more and other distortions, and handed up to twice as many forms to r²SCAN. HSE06 relaxed the lowest of them, and further starts. Each charge's lowest state was then solved again with a free spin and a search for lower electronic states. A charge counts only if it stays at the defect, and its periodic images are removed by this study's own solution of Komsa and Pasquarello's model for layered dielectrics. The single points are only of the charges that HSE06 holds. So small a cell can't show a shallow level. A layer's band edges are calculated apart, in the same functional on a k-mesh, and lined up by the potential at its inner atoms. They are the bulk material's, and lack a thin layer's confinement, though a monolayer's are those of the lone sheet. A crystal's have r²SCAN's shift from spin–orbit coupling, which nothing else has, and a glass's lie in the tails of its bands. No energy has vibrations or temperature.", "known_errors": "Against 10 measured activation energies of H₂'s reaction with dangling bonds and of the H's loss, with zero-point terms, HSE06 was 0.35 eV off on average (16% of their size). That missed our marks, but beat predicting no change between like cases. The others' mean misses were: HISS 0.36 eV (17%), r²SCAN 0.39 eV (18%). At the Si and Ge of a channel, its barriers counted from H₂ in the gas were on average 0.33 eV too low (21%), and its energies to free an H atom 0.48 eV too high (18%). Some of the measured barriers count from H₂ dissolved in the oxide, which could move that first error by 0.1 eV (6%) either way. Those are all in Si, SiGe, SiC or SiO₂, and no other material's, passivant's or step's energy was checked. r²SCAN's anharmonic X–H stretches were on average 2.6% from 12 measured ones, some of them on free surfaces. That failed our check, as it did no better between like cases than predicting no change. Against 10 measured levels of dangling bonds at Si and SiC under SiO₂, HSE06 was 0.58 eV off on average (28% of the gap). That failed our check, as it did no better between like cases than predicting no change. On Si its +1/0 levels were on average 0.31 eV too low (28%), and its 0/−1 levels 0.13 eV too high (12%). On SiC those of a C adatom over a second-layer C, which may not be the measured centre, were 2.01 eV too high (62%). Against 46 measured levels of main-group defects in bulk crystals, placed in the middle of such stacks' channels, HSE06 gave a value for 43, and was 0.13 eV off on average (7% of the gap). That missed our marks, but beat predicting no change between like cases. Against 24 measured levels of transition metals placed likewise, HSE06 was 0.18 eV off on average (13% of the gap). That passed our check. Against 9 measured levels in insulators, which are less surely assigned, HSE06 gave a value for 7, and was 0.54 eV off on average (8% of the insulator's calculated gap), mostly too low. That missed our marks, but beat predicting no change between like cases. Against 36 measured valence offsets at insulators, HSE06 was 0.73 eV off on average (36% of their size), mostly too low. That missed our marks, but beat predicting no change between like cases. HSE06's isotropic hyperfine couplings were a median of 22% from 9 measured ones. That missed our marks, but beat predicting no change between like cases. A 4×4 k-mesh moved r²SCAN's formation energies of seven defects by up to 0.03 eV (about 1%) in a stack on Si that is 12 Å wide, and a Si vacancy's by 0.18 eV (about 5%) in one of 11 Å. The search for forms had one round unless the method says two, and it can miss a lower one, above all in a glass. After one round, a harder search put some charge over 0.1 eV lower in r²SCAN in 18 of 70 random defects, by 0.55 eV on average (19% of those formation energies) and up to 1.3. After two, a third round did so in 8 of 50 others, by 0.47 eV on average (23% of those formation energies) and up to 1.0. A state with fewer than two unpaired electrons had our DFT code's light search for lower electronic states, and its standard one lowered none of 180 such states. In 139 defects, VASP's r²SCAN levels on the same structures differed by 0.02 eV on average (0.8% of the first layer's HSE06 gap). In 73 cases drawn at random, a wider search from another seed found a passivated form over 0.1 eV lower in r²SCAN for 21, by up to 3.44 eV (74% of its binding energy). In 69 cases, VASP's r²SCAN binding energy on the same structures differed by 0.03 eV on average (0.5%).", "notes": ["The lone interstitial: In HSE06's charge −1 it brings the new bonds Hf56–F199, Hf83–F199, Hf91–O153 and Hf93–O130.", "Where a charge has rebonded, that goes into its binding and reaction energies too.", "Bare: In HSE06's charge +2 every held start rebonded, so that the defect left the site at which it was made, or spread into the glass.", "Bare: No vacancy was annealed. An ionic glass can close up around an ionised one, so charge +2 may reach lower forms, which would raise its levels. In two bulk cells of amorphous IGZO, anneals gained 0.5 to 0.9 eV, though much of that may have been the glass's own ageing.", "Bare: None of the other charges that were tried gave HSE06 a deep level in that range. This cell can't show a shallow level.", "Bare: The defect may have further levels in its own layer's wider gap, since a charge whose orbital lies in the bands of monolayer MoS₂ can't be kept on it here.", "With the passivant: Other charges were tried only in r²SCAN, which gave none that HSE06 took up. This cell can't show a shallow level.", "With the passivant: The defect may have further levels in its own layer's wider gap, since a charge whose orbital lies in the bands of monolayer MoS₂ can't be kept on it here."], "conventions": "Edges, levels and orbitals count from each functional's own valence edge of monolayer MoS₂, where that layer comes nearest to the bare defect, though a lone interstitial inside that layer counts from the edge at its own place. A built-in field makes that edge vary with depth, which moves any energy that changes the charge. A binding energy is what it takes to remove the passivant, and a reaction energy is negative where passivation gives energy off. An energy at an edge or at mid-gap has the Fermi level there in monolayer MoS₂, and each defect in its lowest held charge. Atoms keep their numbers in the clean stack, added ones follow those, and z runs across the layers. Each near atom is at its periodic image nearest the defect, so a bond may cross the cell's edge. An IAO charge is an atom's charge in our DFT code's intrinsic atomic orbitals.", "band_edges_eV": {"HSE06": {"monolayer MoS₂": {"valence": 0.0, "conduction": 2.12}, "amorphous HfO₂": {"valence": -0.9, "conduction": 4.65}}, "HISS": {"monolayer MoS₂": {"valence": 0.0, "conduction": 2.14}, "amorphous HfO₂": {"valence": -1.32, "conduction": 5.03}}, "TASK": {"monolayer MoS₂": {"valence": 0.0, "conduction": 1.76}, "amorphous HfO₂": {"valence": -0.41, "conduction": 4.91}}, "r²SCAN": {"monolayer MoS₂": {"valence": 0.0, "conduction": 1.73}, "amorphous HfO₂": {"valence": -0.49, "conduction": 3.92}}}, "binding_energy_eV": {"against a free F atom": {"at the valence edge": {"HSE06": 2.91, "HISS": 2.77, "r²SCAN": 3.61}, "at mid-gap": {"HSE06": 3.97, "HISS": 3.84, "r²SCAN": 4.48}, "at the conduction edge": {"HSE06": 5.03, "HISS": 4.91, "r²SCAN": 5.34}}}, "reaction_energy_at_mid-gap_eV": {"exchanging atoms with F₂ molecules": {"HSE06": -3.19, "HISS": -3.19, "r²SCAN": -3.61}}, "effect on the gap of monolayer MoS₂": {"bare, it has the charge +2 across the gap, as a fixed charge or an ionised donor; with the passivant, it has the charge +1 across the gap, as a fixed charge or an ionised donor": ["HSE06", "HISS", "r²SCAN"]}, "lowest_held_charges_as_the_Fermi_level_rises_through_that_gap": {"bare": {"HSE06": ["+2"], "HISS": ["+2"], "TASK": ["+2"], "r²SCAN": ["+2"]}, "passivated": {"HSE06": ["+1"], "HISS": ["+1"], "r²SCAN": ["+1"]}}, "charge_transition_levels_eV": {"bare": "No deep level was found.", "passivated": "No deep level was found."}, "agreement_of_the_functionals": {"spread_of_the_binding_energy_at_mid-gap": "0.64 eV, or 16% of HSE06's binding energy", "all_give_the_reaction_with_the_elements_one_sign": true, "all_give_one_effect_on_the_gap": true}, "bare_at_mid-gap_in_HSE06": [{"charge": "+2", "net_spin_moment_mu_B": 0, "atoms": [{"atom": "Hf90", "bonds_angstrom": {"O165": 2.011, "O140": 2.018, "O123": 2.047, "O133": 2.107, "O158": 2.164, "O147": 2.265}, "iao_charge": 1.56, "iao_charge_in_the_clean_stack": 1.52}, {"atom": "Hf66", "bonds_angstrom": {"O119": 2.071, "O135": 2.083, "O146": 2.121, "O133": 2.137, "O154": 2.153, "O184": 2.236, "O165": 2.338}, "iao_charge": 1.55, "iao_charge_in_the_clean_stack": 1.5}, {"atom": "Hf68", "bonds_angstrom": {"O125": 1.999, "O165": 2.058, "O177": 2.085, "O103": 2.114, "O184": 2.161, "O146": 2.202}, "iao_charge": 1.55, "iao_charge_in_the_clean_stack": 1.52}, {"atom": "Hf49", "bonds_angstrom": {"O131": 2.01, "O152": 2.064, "O96": 2.076, "O109": 2.161, "O134": 2.176, "O115": 2.177}, "iao_charge": 1.6, "iao_charge_in_the_clean_stack": 1.61}, {"atom": "O189", "bonds_angstrom": {"H196": 0.957, "Hf82": 2.136, "Hf81": 2.151}, "bond_angles_degrees": [101.8, 123.5, 129.9], "iao_charge": -0.77, "iao_charge_in_the_clean_stack": -0.79}, {"atom": "Hf61", "bonds_angstrom": {"O177": 2.056, "O123": 2.06, "O163": 2.067, "O147": 2.068, "O182": 2.069, "O175": 2.168}, "iao_charge": 1.48, "iao_charge_in_the_clean_stack": 1.5}, {"atom": "O165", "bonds_angstrom": {"Hf90": 2.011, "Hf68": 2.058, "Hf66": 2.338}, "bond_angles_degrees": [89.6, 103.2, 122.0], "iao_charge": -0.78, "iao_charge_in_the_clean_stack": -0.78}, {"atom": "Hf76", "bonds_angstrom": {"O136": 1.934, "O117": 1.958, "O140": 2.004, "O135": 2.101, "O181": 2.113}, "iao_charge": 1.53, "iao_charge_in_the_clean_stack": 1.6}], "distances_across_the_defect_angstrom": {"Hf66–Hf68": 3.11, "Hf90–Hf66": 3.42, "Hf90–Hf68": 3.56}, "new_bonds_angstrom": {"Hf66–O165": 2.34, "Hf90–O147": 2.27}, "broken_bonds_angstrom": {"Hf49–O189": 3.21, "Hf61–O165": 3.84, "Hf76–O147": 3.39, "Hf82–O136": 3.22}, "largest_move_of_a_host_atom_angstrom": {"within 5 Å": 1.97, "beyond": 0.94}, "included_correction_for_periodic_images_eV": 0.16}], "passivated_in_HSE06": [{"charge": "+1", "net_spin_moment_mu_B": 0, "atoms": [{"atom": "F199", "bonds_angstrom": {"Hf90": 2.13, "Hf66": 2.2}, "bond_angles_degrees": [103.0], "iao_charge": -0.53}], "new_bonds_angstrom": {"Hf66–F199": 2.2, "Hf90–F199": 2.13}, "largest_move_of_a_host_atom_angstrom": {"within 5 Å": 0.44, "beyond": 0.25}, "included_correction_for_periodic_images_eV": 0.03, "near_atoms_angstrom": {"F199": [0.0, 0.0, 0.0], "Hf90": [0.05, 1.87, -1.01], "Hf66": [0.0, -1.45, -1.65], "O133": [0.94, 0.42, -2.23], "O165": [-1.93, 1.55, -1.03], "O146": [-1.87, -1.78, -0.82], "O158": [2.08, 1.87, -0.36], "O154": [2.07, -1.65, -1.1], "S3": [-0.08, -0.85, 2.86], "Hf57": [2.94, 0.26, -1.25], "Hf68": [-2.98, -0.09, -1.45], "O184": [-1.54, -0.43, -3.01], "S11": [1.5, 1.89, 2.84], "S5": [-1.65, 1.89, 2.83], "O140": [0.49, 3.76, -0.5], "O123": [-0.3, 2.44, -2.96], "O135": [0.34, -3.45, -1.73]}}], "higher_forms_with_the_passivant": {"charge +1": {"r²SCAN": [{"eV_higher": 0.25, "net_spin_moment_mu_B": 0, "new_bonds_angstrom": {"Hf61–O184": 2.73, "Hf64–O119": 2.54, "Hf66–F199": 2.12, "Hf90–O184": 2.33, "Hf90–F199": 2.13}, "broken_bonds_angstrom": {"Hf61–O165": 3.18, "Hf64–O184": 3.35}}, {"eV_higher": 0.34, "net_spin_moment_mu_B": 0, "new_bonds_angstrom": {"Hf57–F199": 2.38, "Hf66–F199": 2.11, "Hf90–O147": 2.53}, "broken_bonds_angstrom": {"Hf61–O165": 3.52, "Hf76–O147": 2.96}}]}}, "charges_tried_and_not_held_with_the_passivant": {"r²SCAN": {"0": "an electron lay in the stack's own empty states, wholly or in part"}}, "run_times": ["r²SCAN relaxation in our DFT code, 17 runs (197 to 199 atoms): 98 to 1,236 s each on 16 vCPUs (AMD EPYC, Intel Xeon, Intel Xeon 6975P-C, Intel Xeon Platinum 8488C).", "search of the defect's forms with the learned potential PET-MAD, 6 runs (197 to 199 atoms): 178 to 294 s each on 16 vCPUs (AMD EPYC, Intel Xeon).", "r²SCAN single point with a search for lower states in our DFT code, 3 runs (197 to 199 atoms): 414 to 562 s each on 16 vCPUs (AMD EPYC).", "r²SCAN rough single points on the proposed forms in our DFT code, 8 runs (197 to 199 atoms): 78 to 196 s each on 16 vCPUs (AMD EPYC, AMD EPYC 9755, Intel Xeon 6975P-C).", "relaxations with a learned potential, and not DFT, 6 runs (197 to 199 atoms): 5 to 17 s each on one shared H100.", "HSE06 relaxation in our DFT code, 4 runs (197 to 199 atoms): 492 to 2,737 s each on 16 vCPUs (AMD EPYC, Intel Xeon Platinum 8488C).", "HSE06 single point with a search for lower states in our DFT code (198 atoms): 58 s on one H200.", "HSE06 single point with a search for lower states in our DFT code, 2 runs (197 to 199 atoms): 1,063 to 2,160 s each on 32 vCPUs (AMD EPYC, AMD EPYC 9755).", "HISS single point with a search for lower states in our DFT code (197 atoms): 2,557 s on 32 vCPUs (AMD EPYC 9755).", "HISS single point with a search for lower states in our DFT code, 2 runs (198 atoms): 92 to 111 s each on one H100.", "TASK single point with a search for lower states in our DFT code, 2 runs (197 to 198 atoms): 451 to 720 s each on 16 vCPUs (AMD EPYC, Intel Xeon).", "r²SCAN relaxation in our DFT code, 8 runs (198 atoms): 15 to 26 s each on one H100.", "r²SCAN single point with a search for lower states in our DFT code (198 atoms): 25 s on one H100.", "HSE06 relaxation in our DFT code, 2 runs (198 to 199 atoms): 24 to 29 s each on one H100.", "HSE06 single point with a search for lower states in our DFT code (198 atoms): 59 s on one H100."]}